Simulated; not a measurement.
{"material": "amorphous SiO₂/largely crystalline HfO₂ with an oxide layer of Al, at 3.6×10¹⁴ cations/cm²", "family": "thinner and thicker dipole layers between amorphous silica and largely crystalline hafnia", "design": {"dopant": "Al", "codopant": null, "share": 50, "cations": 4}, "added_cations_1e14_per_cm2": {"Al": 3.63}, "method": "Learned potentials made this structure. NEP89 quenched the two films, and PET-MAD relaxed them, and then, with every mass set to 25 u, melted the middle of the stack at 5000 K, held it at 3200 K for 4.5 ps, cooled it to 1400 K in 9 ps and then to 100 K, and relaxed it. r²SCAN at 500 eV (PAW, Γ point, dipole correction) then relaxed it for up to 12 steps, towards 0.12 eV/Å. Atoms tagged 0 stayed where the potentials put them, and those tagged 2 moved as one body. The undoped stacks' and crystalline oxides' values were calculated beforehand in the DFT code, with the same PAW files. A threshold shift is the vacuum step of a blank, which is the same stack with a layer of HfO₂, less this stack's. The blank's layer has as many cations as this one. What HSE06 adds to the blank is taken from a blank with eight. No cell was tested for whether bonds still join the silica to the hafnia.", "check_against_measurements": "At this dose the method failed its check. With La, Al and Y, mean shifts from the blank were 0.165 V off, where predicting no shift gives 0.166, though the three came out in the measured order. From the stack with no layer, which wasn't the check's zero, they were 0.05 V off. The measured values were interpolated or scaled from other doses, and the other elements and quantities are unchecked at this one. Measured with Al alone, in other stacks: +40 mV for each 10¹⁴/cm² (Suarez-Segovia et al., IEEE Electron Device Letters), and +0.12 V for 0.56 nm of its oxide (Zheng et al., IEEE Transactions on Electron Devices, 2022).", "limits": "There is no silicon channel, gate metal or fixed charge, and the layer was put at the interface by hand. The potentials have no explicit long-range electrostatics. PET-MAD's energies favour large dipoles more than r²SCAN's do, so it probably exaggerates differences between layers. The slab's free faces can set its gap. The melt's height is fixed by an assumed volume for each oxide, which the added thickness mostly repeats.", "note": "This is one small glass. Its step scatters from glass to glass by 0.6 to 1.2 V, depending on the layer, so only the mean of many is a prediction. A state's shares are as the DFT code divides it among the atoms, and another division would give other shares.", "zero_of_the_shifts": "The blank only adds HfO₂ to HfO₂, which should shift nothing, yet its vacuum step lies 0.21 ± 0.05 V from that of the stack with no layer, for an unknown cause. So the zero of these shifts is unsure by about that much, and those from the blank were mostly more negative than the measured ones.", "threshold_shift_of_all_cells_V": {"mean": 0.254, "standard_error": 0.081, "cells": 128, "mean_from_the_stack_with_no_layer": 0.468}, "r2SCAN": {"vacuum_step_hafnia_less_silica_eV": -0.393, "slab_gap_eV": 4.459, "highest_filled_state_shares": {"O": 0.96, "Si": 0.0, "Hf": 0.04, "Al": 0.0}, "lowest_empty_state_shares": {"O": 0.61, "Si": 0.13, "Hf": 0.23, "Al": 0.04}, "threshold_shift_V": -0.935, "largest_force_left_eV_per_angstrom": 0.115, "dopants": {"Al": {"effective_coordination_number": 4.23, "oxygen_bond_angstrom": 1.816, "share_of_its_oxygens_on_Si": 0.12, "share_of_its_oxygens_on_Hf": 0.88}}, "Si_O_Si_bridges": 46, "oxygens_on_one_Si": 4, "O_O_bonds": 0}, "structure_from_the_learned_potentials": {"cell_angstrom": [10.5, 10.5, 28.0], "elements": "O Si O O Si O O O Si O O O Si Si O O Si O O Si Si Si O O O O O O O Si Si O O Si O Si Si O Si O O O O O O O Si O O Si O Si O Si O Si O O O Si O O O Si O O Si Si O O O O O O Hf O O Hf O Hf O Hf O O Hf O O O O O O Hf O O Hf Hf O O Hf O Hf O O O O O O Hf Hf Hf O Hf O Hf Hf O Hf O O O O Hf O O O Hf Hf O O Hf O O O Hf O O Hf O O O Hf O O O O O Al O O O Al Al O Al", "tags": "1110100111100111100000000110110111001101000010001111101001101001000010112221222212112121221121211111221121111122211211221122122112221211122212211111111111", "positions_angstrom": [[0.814, 8.442, 12.578], [9.765, 8.03, 12.194], [5.926, 6.09, 9.411], [5.727, 4.44, 7.584], [4.04, 7.092, 13.365], [9.86, 3.636, 6.184], [4.069, 10.345, 7.922], [7.266, 7.799, 10.607], [0.513, 2.226, 12.199], [6.771, 3.761, 9.887], [5.418, 7.761, 12.725], [3.89, 1.062, 5.58], [5.192, 7.603, 6.368], [5.89, 0.966, 11.246], [0.736, 5.201, 10.271], [3.203, 5.834, 9.47], [1.644, 6.296, 9.523], [2.062, 2.992, 5.933], [9.553, 6.292, 6.342], [6.739, 4.906, 8.741], [4.602, 10.347, 6.377], [10.162, 10.208, 6.81], [0.714, 2.523, 8.12], [4.682, 3.587, 5.496], [3.867, 2.398, 7.839], [8.742, 8.506, 13.314], [1.967, 1.562, 12.55], [0.279, 1.008, 6.012], [8.787, 2.13, 9.38], [8.392, 8.528, 9.669], [3.622, 2.554, 6.219], [1.603, 7.804, 10.15], [4.564, 1.305, 12.121], [5.884, 8.341, 11.289], [6.201, 0.14, 6.545], [4.479, 6.776, 9.212], [2.12, 8.279, 11.62], [0.403, 1.708, 10.634], [4.22, 1.172, 8.864], [3.073, 1.16, 10.025], [7.399, 4.626, 5.608], [4.439, 8.884, 5.67], [8.222, 4.952, 8.055], [5.248, 6.187, 5.573], [5.633, 1.268, 9.668], [1.017, 6.368, 8.049], [5.783, 4.693, 5.991], [9.318, 7.638, 8.678], [9.78, 6.385, 12.04], [10.278, 4.931, 11.541], [2.898, 9.699, 11.717], [3.063, 0.811, 11.623], [9.71, 1.792, 13.033], [8.778, 4.847, 6.508], [6.227, 9.928, 11.47], [7.301, 9.563, 7.047], [8.658, 9.953, 6.269], [0.643, 3.854, 12.409], [2.986, 7.005, 12.115], [10.303, 7.266, 7.433], [7.24, 1.917, 11.701], [10.142, 0.188, 8.364], [4.367, 7.405, 7.738], [8.001, 2.96, 10.51], [7.586, 9.566, 8.65], [0.325, 8.695, 6.779], [10.347, 1.604, 9.131], [0.586, 2.57, 6.504], [8.923, 4.041, 11.253], [6.732, 8.081, 6.645], [9.463, 8.921, 10.832], [4.662, 8.046, 10.237], [8.82, 9.417, 20.49], [5.321, 6.694, 20.689], [1.821, 8.168, 22.075], [6.999, 5.376, 18.689], [3.562, 1.772, 22.498], [0.067, 0.332, 20.969], [5.314, 4.165, 20.492], [0.067, 5.581, 20.976], [8.937, 10.474, 16.864], [5.323, 8.167, 22.079], [3.485, 5.388, 18.911], [1.842, 2.55, 16.815], [7.068, 0.33, 20.976], [3.842, 8.047, 18.266], [7.066, 1.77, 22.504], [5.397, 0.318, 16.852], [0.071, 9.463, 22.442], [1.818, 6.694, 20.687], [4.62, 5.408, 16.774], [8.815, 3.875, 18.31], [1.817, 1.444, 20.683], [6.96, 2.873, 18.122], [8.815, 2.917, 22.08], [1.93, 9.17, 18.351], [3.656, 2.839, 18.626], [1.998, 0.113, 16.985], [7.051, 1.699, 16.344], [6.838, 5.959, 15.666], [1.815, 2.916, 22.076], [7.074, 9.464, 22.452], [1.828, 5.41, 16.968], [8.982, 2.49, 16.672], [3.57, 7.024, 22.498], [8.741, 7.895, 16.66], [5.131, 2.9, 16.372], [5.258, 4.131, 18.312], [0.152, 1.315, 17.197], [5.62, 4.633, 15.128], [0.067, 1.769, 22.5], [3.568, 5.581, 20.974], [8.82, 6.694, 20.688], [3.589, 1.434, 17.234], [1.77, 3.973, 18.383], [8.817, 1.447, 20.686], [0.12, 6.604, 17.009], [0.094, 8.079, 18.44], [3.573, 9.466, 22.45], [0.072, 7.021, 22.503], [0.056, 2.749, 18.622], [8.75, 9.189, 18.376], [5.326, 9.414, 20.494], [5.318, 1.443, 20.69], [7.023, 2.938, 14.571], [8.822, 8.168, 22.076], [7.068, 5.579, 20.977], [0.112, 5.265, 18.881], [0.515, 9.806, 15.06], [3.568, 0.33, 20.973], [7.058, 4.212, 22.453], [1.824, 9.415, 20.489], [3.64, 0.096, 18.856], [5.315, 2.918, 22.078], [7.136, 10.472, 18.906], [0.109, 0.071, 18.824], [5.428, 9.385, 18.394], [8.809, 4.166, 20.495], [7.072, 7.02, 22.504], [1.815, 4.165, 20.493], [9.174, 9.218, 15.111], [0.06, 4.212, 22.449], [3.564, 4.215, 22.45], [0.164, 7.258, 15.1], [6.88, 8.003, 18.141], [8.958, 5.382, 17.015], [7.504, 6.528, 17.195], [2.01, 7.836, 16.761], [7.831, 0.472, 14.675], [4.466, 5.608, 13.869], [3.289, 6.489, 17.423], [8.058, 1.822, 13.576], [3.216, 7.998, 14.424], [1.575, 8.331, 15.035]]}, "structure_after_r2SCAN": {"cell_angstrom": [10.5, 10.5, 28.0], "elements": "O Si O O Si O O O Si O O O Si Si O O Si O O Si Si Si O O O O O O O Si Si O O Si O Si Si O Si O O O O O O O Si O O Si O Si O Si O Si O O O Si O O O Si O O Si Si O O O O O O Hf O O Hf O Hf O Hf O O Hf O O O O O O Hf O O Hf Hf O O Hf O Hf O O O O O O Hf Hf Hf O Hf O Hf Hf O Hf O O O O Hf O O O Hf Hf O O Hf O O O Hf O O Hf O O O Hf O O O O O Al O O O Al Al O Al", "tags": "1110100111100111100000000110110111001101000010001111101001101001000010112221222212112121221121211111221121111122211211221122122112221211122212211111111111", "positions_angstrom": [[0.907, 8.439, 12.503], [9.852, 8.055, 12.204], [5.922, 6.084, 9.406], [5.727, 4.44, 7.584], [4.269, 7.115, 13.384], [9.86, 3.636, 6.184], [4.069, 10.345, 7.922], [7.31, 7.762, 10.552], [0.615, 2.235, 12.153], [6.798, 3.773, 9.896], [5.596, 7.767, 12.667], [3.89, 1.062, 5.58], [5.192, 7.603, 6.368], [5.965, 0.973, 11.2], [0.747, 5.231, 10.268], [3.226, 5.799, 9.454], [1.676, 6.295, 9.512], [2.062, 2.992, 5.933], [9.553, 6.292, 6.342], [6.739, 4.906, 8.741], [4.602, 10.347, 6.377], [10.162, 10.208, 6.81], [0.714, 2.523, 8.12], [4.682, 3.587, 5.496], [3.867, 2.398, 7.839], [8.957, 8.561, 13.414], [2.064, 1.583, 12.522], [0.279, 1.008, 6.012], [8.807, 2.144, 9.384], [8.423, 8.545, 9.668], [3.622, 2.554, 6.219], [1.746, 7.79, 10.153], [4.653, 1.282, 12.102], [5.956, 8.352, 11.223], [6.201, 0.14, 6.545], [4.479, 6.776, 9.212], [2.249, 8.254, 11.638], [0.477, 1.713, 10.598], [4.22, 1.172, 8.864], [3.1, 1.136, 10.034], [7.399, 4.626, 5.608], [4.439, 8.884, 5.67], [8.222, 4.952, 8.055], [5.248, 6.187, 5.573], [5.652, 1.284, 9.633], [1.017, 6.368, 8.049], [5.783, 4.693, 5.991], [9.318, 7.638, 8.678], [9.819, 6.4, 12.066], [10.311, 4.949, 11.55], [3.02, 9.681, 11.744], [3.149, 0.789, 11.629], [9.825, 1.752, 12.958], [8.778, 4.847, 6.508], [6.322, 9.934, 11.385], [7.301, 9.563, 7.047], [8.658, 9.953, 6.269], [0.701, 3.863, 12.381], [3.122, 7.01, 12.209], [10.303, 7.266, 7.433], [7.3, 1.912, 11.675], [10.142, 0.188, 8.364], [4.367, 7.405, 7.738], [8.031, 2.977, 10.524], [7.586, 9.566, 8.65], [0.325, 8.695, 6.779], [10.347, 1.604, 9.131], [0.586, 2.57, 6.504], [8.96, 4.064, 11.248], [6.732, 8.081, 6.645], [9.475, 8.936, 10.846], [4.693, 8.058, 10.218], [9.337, 9.503, 20.529], [5.837, 6.78, 20.728], [2.338, 8.254, 22.114], [7.496, 5.475, 18.713], [4.079, 1.858, 22.538], [0.584, 0.418, 21.008], [5.83, 4.25, 20.531], [0.584, 5.666, 21.015], [9.586, 10.441, 16.871], [5.839, 8.253, 22.118], [3.974, 5.491, 18.95], [2.328, 2.633, 16.869], [7.585, 0.416, 21.015], [4.338, 8.147, 18.302], [7.583, 1.856, 22.543], [5.862, 0.433, 16.909], [0.587, 9.549, 22.481], [2.335, 6.779, 20.726], [5.089, 5.525, 16.815], [9.284, 3.934, 18.353], [2.334, 1.53, 20.722], [7.406, 2.973, 18.19], [9.331, 3.002, 22.119], [2.425, 9.276, 18.41], [4.137, 2.939, 18.68], [2.491, 0.172, 16.994], [7.427, 1.809, 16.401], [7.304, 5.978, 15.68], [2.332, 3.002, 22.115], [7.59, 9.549, 22.491], [2.317, 5.496, 17.003], [9.402, 2.5, 16.756], [4.087, 7.11, 22.538], [9.212, 7.908, 16.737], [5.572, 3.02, 16.442], [5.738, 4.24, 18.364], [0.635, 1.389, 17.242], [5.998, 4.736, 15.159], [0.584, 1.855, 22.539], [4.085, 5.667, 21.013], [9.336, 6.78, 20.727], [4.059, 1.535, 17.288], [2.257, 4.06, 18.426], [9.334, 1.533, 20.726], [0.593, 6.675, 17.098], [0.582, 8.168, 18.492], [4.089, 9.552, 22.489], [0.588, 7.107, 22.542], [0.539, 2.852, 18.646], [9.228, 9.248, 18.412], [5.842, 9.5, 20.533], [5.835, 1.529, 20.729], [7.327, 2.987, 14.574], [9.338, 8.253, 22.116], [7.584, 5.665, 21.016], [0.614, 5.372, 18.913], [1.002, 9.934, 14.982], [4.084, 0.416, 21.012], [7.575, 4.298, 22.492], [2.341, 9.501, 20.528], [4.123, 0.193, 18.892], [5.831, 3.004, 22.117], [7.656, 10.559, 18.914], [0.647, 0.173, 18.876], [5.921, 9.476, 18.439], [9.326, 4.252, 20.534], [7.589, 7.106, 22.543], [2.332, 4.251, 20.532], [9.702, 9.209, 15.157], [0.577, 4.298, 22.488], [4.08, 4.301, 22.489], [0.594, 7.449, 15.182], [7.331, 8.085, 18.14], [9.45, 5.421, 17.042], [7.976, 6.578, 17.21], [2.482, 7.915, 16.834], [8.159, 0.524, 14.822], [4.758, 5.666, 13.923], [3.768, 6.589, 17.477], [8.247, 1.787, 13.626], [3.595, 8.106, 14.453], [2.037, 8.487, 15.157]]}, "run_times": ["melt and quench of 2 cells with the learned potential PET-MAD, 64 runs (154 atoms): 1,910 to 7,190 s each on 4 vCPUs (AMD EPYC, Intel Xeon).", "r²SCAN relaxation, 128 runs (154 atoms): 103 to 840 s each on 16 vCPUs (AMD EPYC, Intel Xeon).", "HSE06 single point, 4 runs (154 atoms): 361 to 595 s each on 16 vCPUs (AMD EPYC)."]}